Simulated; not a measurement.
{"formula": "PdGa", "space_group": "P2_13", "property": "relaxed structure and ground state", "method": {"name": "B3LYP", "program": "dft", "in_general": "The crystal is relaxed with density functional theory in a plane-wave PAW code, using B3LYP, a hybrid functional that was fitted to molecules, with a fifth of exact exchange, with spin. DFT starts from a learned potential's guess (PET-MAD or PET-OMat) where that lies near the starting structure, and from the starting structure too where the guess goes far. A few collinear magnetic orders are tried wherever a moment survives, and the relaxation keeps the starting symmetry unless such an order lowers it. All this is at 0 K, for perfectly ordered crystals, without zero-point energy, spin–orbit coupling, a Hubbard U or long-range dispersion forces. Here r²SCAN relaxes each crystal first and searches its magnetic orders. B3LYP then relaxes it again on a coarser k-mesh, and its energy is corrected to the usual mesh by the change that r²SCAN shows between the two. In HSE06, where we tested it, that leaves an error of about 2 meV per atom in an insulator, and up to 20 in a metal. Where both functionals give a crystal no moments and a gap of over 0.15 eV, and r²SCAN shows that the coarser mesh displaces its structure, that is corrected in the same way."}, "notes": ["B3LYP began from r²SCAN's result, and ran on a coarser k-mesh. Its energy is corrected to the usual mesh by the change that r²SCAN shows between the two, which in a metal leaves it uncertain by 5 to 20 meV per atom."], "structure": {"cell": {"a": 5.019}, "sites": [["Pd", "4a", 0.367, 0.367, 0.367], ["Ga", "4a", 0.6612, 0.6612, 0.6612]], "relaxed_in": "B3LYP", "starting_structure": "a measured one from the Crystallography Open Database", "before_relaxation": {"space_group": "P2_13", "cell": {"a": 4.897}, "sites": [["Pd", "4a", 0.3576, 0.3576, 0.3576], ["Ga", "4a", 0.657, 0.657, 0.657]]}}, "values": {"volume_Å3_per_atom": 15.81, "density_g_per_cm3": 9.25, "formation_energy_eV_per_atom": -0.674, "band_gap_eV": 0.0, "magnetic_order": "none"}, "measured": ["Measured at 295 K: a = 4.897 Å (Armbrüster et al., Zeitschrift für Kristallographie - New Crystal Structures 225, 617, 2010; COD 8103055). The relaxed volume is 7.7% larger. In the measured cell, the relaxed fractional coordinates put every atom within 0.08 Å of its measured place."], "notes_on_the_results": {"notes": ["Relaxed PdGa: space group P2_13, 8 atoms in the primitive cell, 15.81 Å³ per atom, 9.25 g/cm³", "Neighbours: Pd has 7 Ga (1 at 2.56, 3 at 2.59 and 3 at 2.85 Å) and 6 Pd at 3.08 Å. Ga has 7 Pd (1 at 2.56, 3 at 2.59 and 3 at 2.85 Å) and 6 Ga at 3.12 Å.", "Formation energy: −0.674 eV per atom, from fcc Pd (space group Fm-3m, ferromagnetic in the lowest state that our search found in B3LYP, unlike the real metal) and α-Ga (space group Cmce).", "Magnetism: no moments. No lower state with moments came from a search in r²SCAN, or from a start with high spins in B3LYP.", "r²SCAN had relaxed the crystal to 14.75 Å³ per atom.", "Band gap (B3LYP): none, so it is a metal."]}, "run_times": {"this_calculation": ["r²SCAN single point, 7 runs (8 atoms): from 3 s (5×5×5 k-mesh) to 51 s (250 k-points, spin-polarised, light settings) on 4 vCPUs, summing to 2.6 min.", "r²SCAN relaxation (8 atoms, 432 k-points, 6 steps): 86 s on 4 vCPUs (Intel Xeon).", "B3LYP single point, 3 runs (8 atoms, 5×5×5 k-mesh): from 20 s to 84 s (spin-polarised) on 16 vCPUs, summing to 2.7 min.", "B3LYP relaxation (8 atoms, 5×5×5 k-mesh, 9 steps): 4.1 min on 16 vCPUs (Intel Xeon).", "Together these used 2.1 vCPU-hours."]}}